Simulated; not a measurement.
{"step": "CHNH* → CH* + NH*", "face": "Mo₅Si₃(110)", "about": "Part of a network of reactions for the thermal atomic layer deposition of Mo5Si3 on itself. The slab was cut from the crystal at rev-vdW-DF2's lattice (a = 9.661, c = 4.905 Å), and is 6.8 Å thick, with its lowest 39% of atoms held and Si outermost. In rev-vdW-DF2 it had the lowest surface energy of 18 endings of 3 low-index faces that aren't polar, each in its smallest cell, at chemical potentials midway between those of the film's equilibria with its two neighbouring solids. In rev-vdW-DF2's tests of this slab with Cl, CO and an adatom, a finer k-mesh than the energies' moved an energy of adsorption by up to 0.01 eV (0.7%), a wider cell (where the site was the same) by 0.010 eV (0.5%), and more held layers by 0.11 eV (5.8%), where the percentages are of those energies' mean size.", "method": "Plane-wave PAW DFT in our DFT code. rev-vdW-DF2 made the structures and vibrations, from starts that learned potentials proposed, and r²SCAN+rVV10, optB88-vdW and RPBE are single points on those structures. optB88-vdW is close kin to rev-vdW-DF2, so their agreement shows little, and RPBE has no dispersion, so it binds large fragments too weakly. A star marks what is adsorbed. Each fragment is alone in its cell on a clean face, where a film that grows is crowded and rough. Energies are electronic, with no zero-point energy unless they say so. The slab is Mo30Si24, with its lowest 21 atoms held, in a cell of 1.01 nm² by 22.5 Å, with a dipole correction. Its k-mesh is 2×2 shifted for structures and 3×3 for energies, which are extrapolated from a Gaussian smearing of 0.2 eV. Each energy had a search for lower electronic states. rev-vdW-DF2's also tested for a magnet, and the other methods have spin only where it found one. Wavenumbers are with the slab held still, so by the reduced mass the stretch of a bond to one of its atoms is too low, by up to about half where that atom is much the lighter. Reactants and products are each at their lowest found, and apart, from runs that aren't among those timed here. Atoms count as bonded within 1.22 times the sum of their covalent radii plus 0.1 Å, and hollows of different stacking aren't told apart.", "search": "The learned potential PET-MAD began 18 scans and 40 guesses with the bonds half made, and refined the lowest, which it also tried at 24 other places. Another learned potential climbed from 32 copies of the lowest tops. DFT tried 2 of the lowest paths, and a lower one may exist. Moves between sites and conformers are taken to be faster than the step. One calculator jumped between all these structures, which is the likely cause of any warning on its trajectory's energy.", "known_errors": ["Against 15 barriers of small molecules on Ru, Rh, Ir and NiAl, derived from measurements (three are those of functionals that match molecular beams, one of them RPBE), the mean absolute error was 0.41 eV (46% of the mean size) in rev-vdW-DF2, 0.50 (55%) in r²SCAN+rVV10, 0.35 (39%) in optB88-vdW and 0.16 (18%) in RPBE. On average rev-vdW-DF2 put the 7 from the gas 0.56 eV (77%) too low, the 5 splittings on the surface 0.29 eV (31%) too low and the 3 recombinations 0.28 eV (22%) too high. In rev-vdW-DF2, 29 differences between them of over 0.2 eV (0.87 on average) were 58% off, and 86% had the right sign. So rev-vdW-DF2 missed our pass mark (0.2 eV and 25%, with differences under 50% off and 85% right in sign). RPBE met it. Trends between faces are barely tested. No measured case had a halogen, a precursor or a large ligand, or was on Mo or a silicide.", "A random 162 steps were searched again on PET-MAD alone, about three times as hard and from another seed. In rev-vdW-DF2 its top was over 0.1 eV lower (about 14% of a typical barrier) in 24, and that much higher in 11. Only 10 of the lower ones were converged saddles that lead to the products, and those were at most 0.5 eV lower.", "As a test of the program alone, VASP made r²SCAN+rVV10 single points on the same structures for 1099 steps of smaller fragments without spin. Its barriers differed from our DFT code's by a mean 0.004 eV (0.6% of their mean size), and by at most 0.03."], "outcome": "The top is a saddle that was converged on DFT's forces, with a negative curvature along its mode. DFT relaxations from its two sides gave the structures before and after it. Those could stop at 0.05 eV/Å, so either may be a shelf and no true minimum.", "top_above_the_reactants_eV": {"rev-vdW-DF2": 0.99, "r²SCAN+rVV10": 1.02, "optB88-vdW": 1.04, "RPBE": 1.07, "range": "0.08 eV, 8% of their mean size (0.05 eV without RPBE)"}, "reaction_energy_eV": {"rev-vdW-DF2": -0.83, "r²SCAN+rVV10": -0.94, "optB88-vdW": -0.85, "RPBE": -0.79, "range": "0.15 eV, 18% of their mean size (0.11 eV without RPBE)", "signs": "agree"}, "rates": {"about": "By transition-state theory, at kT/h over the highest in free energy of the top and the two sides, with no tunnelling, diffusion or count of equivalent paths. Where two fragments meet, a constant is per site, and is to be multiplied by both coverages. The adsorbate's atoms vibrate harmonically on a rigid slab, with imaginary modes and those under 50 cm⁻¹ raised to that, which understates the entropy of what is loosely bound.", "°C": [200, 300, 400], "forward": {"rev-vdW-DF2_zero_point_change_to_the_top_eV": -0.11, "rev-vdW-DF2_prefactor_over_the_top_at_300_°C_per_s": "1.6e+13", "log10_rate_constant_per_s": {"rev-vdW-DF2": [3.7, 5.5, 6.7], "r²SCAN+rVV10": [3.4, 5.2, 6.4], "optB88-vdW": [3.2, 5.0, 6.3], "RPBE": [2.8, 4.7, 6.0], "range": [0.9, 0.8, 0.7], "range_without_RPBE": [0.5, 0.5, 0.4]}}, "backward": {"rev-vdW-DF2_zero_point_change_to_the_top_eV": -0.02, "rev-vdW-DF2_prefactor_over_the_top_at_300_°C_per_s": "1.4e+13", "log10_rate_constant_per_s": {"rev-vdW-DF2": [-6.0, -2.6, -0.3], "r²SCAN+rVV10": [-7.6, -3.9, -1.4], "optB88-vdW": [-6.8, -3.3, -0.8], "RPBE": [-6.6, -3.1, -0.7], "range": [1.6, 1.3, 1.1], "range_without_RPBE": [1.6, 1.3, 1.1]}}}, "in_rev-vdW-DF2": {"apart": {"CHNH*": "C to 1 Mo and 1 Si; N to 2 Mo", "CH*": "C to 2 Mo and 1 Si", "NH*": "N to 2 Mo and 1 Si"}, "along_the_path": {"before": {"eV_against_the_top_on_the_structures_mesh": -0.48, "parting_C1–N3_Å": 1.42, "bonded": "C to 2 Mo and 1 Si; N to 2 Mo"}, "top": {"eV_against_the_top_on_the_structures_mesh": 0.0, "parting_C1–N3_Å": 1.74, "bonded": "C to 2 Mo and 1 Si; N to 2 Mo and 1 Si"}, "after": {"eV_against_the_top_on_the_structures_mesh": -1.1, "parting_C1–N3_Å": 2.48, "bonded": "C to 2 Mo and 1 Si; N to 2 Mo and 1 Si"}}, "at_the_top": {"bonds_to_the_slab_Å": {"C1–Mo(s)": [2.11, 2.11], "C1–Si(s)": [2.14], "N3–Si(s)": [2.0], "N3–Mo(s)": [2.15, 2.15]}, "own_bonds_Å": {"C1–H2": 1.1, "C1–N3": 1.74, "N3–H4": 1.03}, "bader_charge_e": -1.5, "bader_charges_e": {"C1": -0.71, "H2": 0.08, "N3": -1.26, "H4": 0.4}, "work_function_eV": {"clean": 4.92, "with_it": 4.46}, "d_band_centre_of_the_bonded_atoms_when_clean_eV": -0.32, "largest_move_of_a_slab_atom_Å": 0.19, "wavenumbers_cm-1": "493i 163 354 439 502 573 706 743 935 991 3028 3359", "structure_Å": "C1 0.00 0.00 0.40; H2 -0.21 0.19 1.46; N3 1.27 -1.18 0.32; H4 1.48 -1.37 1.31; Si(s) -1.24 1.15 -0.92; Mo(s) 1.57 0.57 -0.89; Mo(s) -0.45 -1.61 -0.89; Si(s) 2.42 -2.25 -0.92"}}, "run_times": ["a search for a fragment's poses with the learned potential PET-MAD (58 atoms): 181 s on 16 vCPUs (AMD EPYC).", "a search for a step's saddles with the learned potential PET-MAD (58 atoms): 509 s on 16 vCPUs (AMD EPYC).", "rev-vdW-DF2 search for a saddle and its ends in our DFT code, with the learned potential PET-MAD choosing the steps (58 atoms): 415 s on 16 vCPUs (AMD EPYC).", "rev-vdW-DF2 relaxation of a slab in our DFT code (54 atoms): 20 s on 16 vCPUs (AMD EPYC).", "rev-vdW-DF2 single point on a slab in our DFT code, with a search for lower electronic states, 3 runs (54 to 58 atoms): 14 to 285 s each on 16 vCPUs (AMD EPYC, Intel Xeon).", "r²SCAN+rVV10 single point on a slab in our DFT code, with a search for lower electronic states, 2 runs (54 to 58 atoms): 87 to 105 s each on 16 vCPUs (AMD EPYC, Intel Xeon).", "optB88-vdW single point on a slab in our DFT code, with a search for lower electronic states, 2 runs (54 to 58 atoms): 19 to 37 s each on 16 vCPUs (AMD EPYC).", "RPBE single point on a slab in our DFT code, with a search for lower electronic states, 2 runs (54 to 58 atoms): 16 to 29 s each on 16 vCPUs (AMD EPYC).", "searches for saddles and their ends with a learned potential, and not DFT (58 atoms): 19 s on one shared H100.", "rev-vdW-DF2 force constants of an adsorbate by finite differences in our DFT code (58 atoms): 650 s on 16 vCPUs (Intel Xeon)."]}